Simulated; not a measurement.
{"formula": "Cu2NiAsO6", "space_group": "C2/c", "property": "magnetic ground state among collinear orders", "method": {"name": "r²SCAN+U (U = 3 eV on Cu and 2.4 eV on Ni)", "program": "dft", "known_error": "On oxides and halides with a U in our tests, it told rightly whether a magnet has a net moment or is an antiferromagnet in 158 of 184, missed measured ordered moments by 0.3 μB on average, and gave an order to 10 of 11 that really have none. Its competing phases and elements may have used any of our builds. Put on one zero, their energies agreed within 0.13 meV per atom in nine of ten, but about one magnetic run in fifty ended in another state."}, "notes": ["The moments are spins alone, and a site's is that within a sphere whose radius is about 0.4 of its atom's shortest bond.", "A label such as O1 counts that element's sites, in the structure's order.", "In our tests on ten oxides and oxychlorides of divalent Cu, the gap in r²SCAN with a U missed measured ones by 0.4 eV on average, and was from 1.0 too narrow to 0.4 too wide.", "Where Cu is beyond divalent, the gap and the moments can be false: r²SCAN with a U gave both to LaCuO₃, whose films are paramagnetic metals (Wang et al., arXiv:2504.07369, 2025)."], "caution": "Some of these results are doubtful; see the notes after them.", "values": {"magnetic_order": "antiferromagnetic", "kind_of_order_is_decided_in_this_method": true, "net_moment_μB_per_formula_unit": 0.0, "site_moments_μB": {"Cu": [0.68, -0.68], "Ni": [1.02, -1.02], "O1": [0.03, -0.03], "O2": [0.06, -0.06], "O3": [0.07, -0.07]}, "list_of_orders": [{"order": "the ground state's order (spins opposed in all of the Ni–Ni pairs at 2.83 Å, all of the Cu–Cu pairs at 3.08 Å, none of the Cu–Ni pairs at 3.19 Å and all at 3.89 Å)", "energy_meV_per_magnetic_atom": -41}, {"order": "spins opposed in all of the Ni–Ni pairs at 2.83 Å, half of the Cu–Cu pairs at 3.08 Å, none of the Cu–Ni pairs at 3.19 Å and all at 3.89 Å", "energy_meV_per_magnetic_atom": -39}, {"order": "spins opposed in none of the Ni–Ni pairs at 2.83 Å, all of the Cu–Cu pairs at 3.08 Å, all of the Cu–Ni pairs at 3.19 Å and all at 3.89 Å", "energy_meV_per_magnetic_atom": -36}, {"order": "Cu opposed to Ni (spins opposed in none of the Ni–Ni pairs at 2.83 Å, none of the Cu–Cu pairs at 3.08 Å, all of the Cu–Ni pairs at 3.19 Å and all at 3.89 Å)", "energy_meV_per_magnetic_atom": -31}, {"order": "parallel spins", "energy_meV_per_magnetic_atom": 0}]}, "structure": {"cell": {"a": 9.624, "b": 8.345, "c": 4.977, "beta": 83.57}, "sites": [["Cu", "8f", 0.2269, 0.1318, 0.236], ["Ni", "4e", 0, 0.4201, 0.25], ["As", "4e", 0, 0.777, 0.25], ["O", "8f", 0.1108, 0.2685, 0.0342], ["O", "8f", 0.1047, 0.411, 0.5863], ["O", "8f", 0.1218, 0.0963, 0.585]], "relaxed_in": "r²SCAN+U (U = 3 eV on Cu and 2.4 eV on Ni)", "starting_structure": "a calculated one from the Alexandria database"}, "ground_state": {"method": "r²SCAN+U", "program": "dft", "energy_above_hull_meV_per_atom": 92}, "notes_on_the_results": {"notes": ["By their coarse meshes of k-points, the list's energies can be several meV off.", "The crystal's relaxation moved far from the starting structure.", "Spins are opposed in all of the Ni–Ni pairs at 2.82 Å and in all of the Cu–Cu pairs at 3.06 Å. The spins form alternating (001) layers, 2.5 Å apart. The pairs that O bridges at over 140° are Cu–O–Ni at 3.89 Å (152°), all opposed.", "This is the lowest state found from 26 collinear starts. The list's distances and energies, per Cu or Ni atom, are from rougher runs with fewer k-points, on the structure relaxed from parallel spins. With the two compared states relaxed and with the full k-points, this state lies 43 meV per Cu or Ni atom below parallel spins. The list leaves out further states, from −35 up.", "The electrons with a U may settle in several states, and this is the lowest that a search found in this cell."]}}